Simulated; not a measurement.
{"formula": "Mg2MnF6", "space_group": "P-31m", "property": "magnetic ordering temperature, exchange couplings and magnons", "method": {"name": "r²SCAN+U (U = 1.7 eV on Mn) fit to collinear orders' energies, with a classical Monte Carlo", "program": "The DFT code and UppASD 6.0.2", "known_error": "On oxides and fluorides with a U it was mostly too low, and came within a quarter of the measured ordering temperature for 7 of 9 in our first test but only 1 of 11 in a second, where it gave 0.1 to 2 times the measured one, and it was far too high for a ferromagnetic iodide."}, "notes": ["These values belong to the calculated collinear order, which may well not be the real one, and another order would have others.", "The couplings are from the energies of collinear orders, with the relaxed crystal held. 18 runs were made, in cells of up to 36 atoms. The k-meshes have 24 to 48 points.", "The magnons are from linear spin-wave theory without anisotropy.", "The Curie–Weiss temperature is much rougher than an ordering temperature, and can have the wrong sign where couplings compete.", "A coupling's neighbours are the number of such pairs that an atom of its first site has, on average.", "With the same couplings, quantum spins S would have mean-field and Curie–Weiss temperatures (S + 1)/S times as large as these classical ones.", "With a U the couplings and magnons may still be too strong. Classical spins order too low, which can hide that in the temperature.", "The remaining notes are on the crystal's structure and ground state.", "In our tests on five chlorides and bromides, the gap in r²SCAN with a U was up to 1.5 eV too narrow. We have tested no fluoride, whose gap may be several eV too narrow.", "r²SCAN+U can choose the wrong magnetic order, or give one to a crystal that really has none."], "caution": "The crystal's structure or ground state is in some doubt; see the notes after the results.", "values": {"neel_temperature_K": 1.3, "mean_field_temperature_K": 1.5, "curie_weiss_temperature_K": -0.89, "model_keeps_the_order": true, "magnon_bandwidth_meV": 0.17, "fastest_magnon_speed_km_per_s": 0.086, "mean_spins_with_what_they_induce_μB": {"Mn": 5.0}, "chief_couplings": [{"pair": "Mn–Mn", "distance_Å": 4.54, "neighbours": 2, "spins": "opposed", "J_meV": -0.02}, {"pair": "Mn–Mn", "distance_Å": 5.13, "neighbours": 6, "spins": "parallel", "J_meV": 0.01}, {"pair": "Mn–Mn", "distance_Å": 6.85, "neighbours": 6, "spins": "opposed", "J_meV": -0.05}, {"pair": "Mn–Mn", "distance_Å": 6.85, "neighbours": 6, "spins": "opposed", "J_meV": 0.0}]}, "structure": {"cell": {"a": 5.127, "c": 4.545}, "sites": [["Mg", "2c", "1/3", "2/3", 0], ["Mn", "1b", 0, 0, 0.5], ["F", "6k", 0.3454, 0, 0.2315]], "relaxed_in": "r²SCAN+U (U = 1.7 eV on Mn)", "starting_structure": "a calculated one from the Alexandria database"}, "ground_state": {"method": "r²SCAN+U", "program": "dft", "energy_above_hull_meV_per_atom": 23, "magnetic_order": "antiferromagnetic", "kind_of_order_is_decided_in_this_method": false}, "notes_on_the_results": {"notes": ["They are fitted to E = −Σ J e·e over pairs of unit vectors, so a positive J favours parallel spins. There are 6 couplings, out to 9.1 Å, which take in those of longer bonds. Of the couplings, 2 are too small to tell from none, and taken as none. The fit misses the energies by 0.00 meV per spin, where those energies span 0.31 meV per spin.", "All of one atom's couplings add up to: Mn +0.39 meV. In such a sum each counts as positive where it favours this order. In the model, parallel spins lie 0.31 meV per spin above this order, with the structure held.", "In the model this order is stable against every small turn, so no spiral, canting or other order lies lower.", "The remaining notes are on the crystal's structure and ground state.", "The magnetic order is undecided, since the lowest states are too close to rank with confidence.", "The gap depends on the order: in r²SCAN+U and on the same k-points, another state, with a net moment of 5.0 μB per formula unit, has a gap that is 0.42 eV narrower."]}, "run_times": {"this_property": ["r²SCAN+U single point, 6 runs (18 atoms, spin-polarised): from 7 s (48 k-points) to 14 s (45 k-points) on 4 vCPUs (AMD EPYC), summing to 65 s.", "r²SCAN+U single point, 12 runs (36 atoms, spin-polarised): from 7 s (30 k-points) to 16 s (24 k-points) on 16 vCPUs (AMD EPYC), summing to 1.9 min.", "UppASD, classical Heisenberg Monte Carlo temperature scan with the model's ground state and spin waves (2 spins and 20 couplings per cell, supercells of some thousands of spins): 14 s on 16 vCPUs (Intel Xeon).", "Together these used 39 vCPU-minutes."]}}